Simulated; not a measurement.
{"formula": "Sr2NiN2", "space_group": "I4/mmm", "property": "relaxed structure and formation energy", "method": {"name": "r²SCAN", "program": "dft", "known_error": "On compounds other than oxides and halides in our tests, it missed measured formation enthalpies by 0.06 eV per atom and volumes by 1.6% on average. Its competing phases and elements may have used any of our builds. Put on one zero, their energies agreed within 0.13 meV per atom in nine of ten, but about one magnetic run in fifty ended in another state."}, "notes": ["A learned potential took the relaxation's first steps, and DFT finished it. No distortion of lower symmetry was looked for, except any that an order of spins or orbitals brings, so the crystal may be unstable against one.", "The hull is built from a list of measured and predicted phases of these elements, in the same method. Most of those were relaxed by a learned potential and then loosely by DFT, which in a few left the potential's cell as it was.", "In our tests the cohesive energies of 22 transition metals missed by 0.4 eV per atom on average, and a compound carries its elements' errors in proportion.", "Our list of phases has no other structure of this formula, so none was compared.", "The relaxed crystal is itself among the listed phases, one from the Materials Project.", "Its gap is called direct or indirect in the zone of the magnetic cell, which is twice as large as the crystal's primitive cell and folds its bands.", "r²SCAN can choose the wrong magnetic order, or give one to a crystal that really has none."], "caution": "Some of these results are doubtful; see the notes after them.", "values": {"formation_energy_eV_per_atom": -0.727, "energy_above_hull_meV_per_atom": 0, "cohesive_energy_eV_per_atom": 4.29, "band_gap_eV": 1.21, "gap_is_direct": false, "least_direct_gap_eV": 1.34, "density_g_per_cm3": 4.79, "volume_Å3_per_atom": 18.15, "magnetic_order": "antiferromagnetic", "kind_of_order_is_decided_in_this_method": false, "net_moment_μB_per_formula_unit": 0.0, "dimensions_of_bonding": 3, "is_polar": false, "nearest_neighbours_Å": {"Ni–N": 1.74, "Sr–N": 2.63}, "neighbours": {"Sr": "5 N (1 at 2.63 and 4 at 2.70 Å) [SrN₅ square pyramid]", "Ni": "2 N at 1.74 Å (180° apart)", "N": "1 Ni at 1.74 Å and 5 Sr (1 at 2.63 and 4 at 2.70 Å)"}, "shortest_distances_of_other_pairs_Å": {"Sr–Ni": 3.27, "Sr–Sr": 3.7, "Ni–Ni": 3.82}, "lowest_mixture_of_other_formulas": [{"formula": "SrNiN", "space_group": "Pnma", "share_of_atoms": 0.6, "formation_energy_eV_per_atom": -0.643, "structure_is_from": "the Materials Project"}, {"formula": "SrN", "space_group": "C2/m", "share_of_atoms": 0.4, "formation_energy_eV_per_atom": -0.679, "structure_is_from": "the Materials Project"}], "energy_above_that_mixture_meV_per_atom": -69}, "structure": {"cell": {"a": 3.819, "c": 12.442}, "sites": [["Sr", "4e", 0, 0, 0.3515], ["Ni", "2a", 0, 0, 0], ["N", "4e", 0, 0, 0.14]], "relaxed_in": "r²SCAN", "before_relaxation": {"source": "a calculated one from the Materials Project", "space_group": "I4/mmm", "cell": {"a": 3.852, "c": 12.472}, "sites": [["Sr", "4e", 0, 0, 0.352], ["Ni", "2a", 0, 0, 0], ["N", "4e", 0, 0, 0.1408]]}}, "notes_on_the_results": {"notes": ["Through its 5 N, Sr shares edges with 8 Sr, and corners with 4 Sr (Sr–N–Sr 176°). That count leaves out Ni.", "The formation energy is relative to fcc Sr (ferromagnetic in r²SCAN, unlike the real metal; the moments lower that metal by about 8 meV per Sr atom), ferromagnetic fcc Ni and N₂ molecules.", "The magnetic order is undecided, since the states that were compared may fill their orbitals differently.", "In its magnetic order, a distortion strains the crystal by up to 0.3%, which is averaged out in the structure that is given.", "Without a U, the gap in r²SCAN of a compound with moments on an open d shell can be several times too narrow."]}, "run_times": {"relaxation_and_ground_state": ["r²SCAN single point, 10 runs: from 5 s (5 atoms, 100 k-points, spin-polarised) to 11 s (10 atoms, 144 k-points, spin-polarised, light settings) on 4 vCPUs (AMD EPYC), summing to 71 s.", "r²SCAN single point (10 atoms, 225 k-points, spin-polarised): 9 s on 16 vCPUs (AMD EPYC).", "r²SCAN relaxation (5 atoms, 243 k-points, spin-polarised, 5 steps): 10 s on 4 vCPUs (AMD EPYC).", "r²SCAN relaxation (10 atoms, 60 k-points, spin-polarised, 5 steps): 9 s on 16 vCPUs (AMD EPYC).", "r²SCAN single point with band energies, 2 runs (10 atoms, 225 k-points, spin-polarised): 11 s (bands at 38 k-points) and 13 s (bands at 88 k-points) on 16 vCPUs (AMD EPYC).", "Together these used 17 vCPU-minutes."]}}